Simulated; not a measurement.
{"formula": "TeSe2", "space_group": "R-3m", "property": "Seebeck coefficient against doping and temperature", "of": {"carriers": "electrons"}, "method": {"name": "Boltzmann equation at a constant relaxation time, on HSE06's bands with spin–orbit coupling, as our own script fitted them to its levels and r²SCAN's", "program": "The DFT code and BoltzTraP2 26.3.1", "known_error": "In our tests on five undoped semimetals at 300 K, it had the wrong sign in two, and missed the measured coefficients by 8 to 79 μV/K, while it gave another, Fe₂VAl, a false gap of about 1 eV. In later tests with the DFT code on ScAs and WSi₂, whose bands overlap by over 1 eV, it had the right signs, and missed their small coefficients by up to 7 μV/K. In our tests on 16 doped crystals with gaps under 1 eV in r²SCAN, it missed 66 measured coefficients by 20 μV/K in the median, and nine in ten by under 70."}, "notes": ["BoltzTraP2 interpolated the bands from 559 k-points that symmetry leaves distinct, and misses further points near the edges by about 2 meV.", "The undoped values hang on the gap, and the coefficient above all on the assumption that electrons and holes have the same relaxation time. At 300 K they hold only for a perfect crystal, since a real one's defects can outnumber so few carriers.", "Each mass is that of one parabolic band with as many electrons and the same conductivity or Seebeck coefficient. Those are of the electrons alone, and count the undoped crystal's own among them.", "The values without an axis are for grains of all orientations side by side.", "While one sign of carrier conducts, the coefficient depends on how the relaxation time changes with energy, and not on its length. The second set of values has scattering in proportion to the density of states, which in doped crystals missed measurements by more, nearly always falling short, and sometimes had the wrong sign.", "Doping only moves the Fermi level in the static crystal's bands, which is crude at 10²¹ per cm³. Phonon drag and polarons are left out, and whether the crystal can be so doped or so heated isn't calculated.", "The remaining notes are on the crystal's structure and ground state.", "The ground state's two gaps alone don't show whether spin–orbit coupling has inverted the bands.", "With spin–orbit coupling a gap in r²SCAN+rVV10 is usually too narrow, unless the bands are inverted, so it needn't be nearer the real one than the gap without."], "caution": "Some of these results are doubtful; see the notes after them.", "values": {"net_doping_per_cm3": [1e+18, 1e+19, 1e+20, 1e+21], "seebeck_coefficient_microvolt_per_K": {"300 K": [-195, -71, -25, null], "600 K": [-145, -133, -62, null], "900 K": [-71, -122, -104, null]}, "seebeck_coefficient_with_scattering_by_density_of_states_microvolt_per_K": {"300 K": [-132, -22, 15, null], "600 K": [-154, -59, 23, null], "900 K": [-109, -80, 13, null]}, "seebeck_coefficient_by_axis_microvolt_per_K": {"a": {"300 K": [-199, -75, -27, null], "600 K": [-163, -139, -64, null], "900 K": [-89, -134, -105, null]}, "c": {"300 K": [-182, -57, -14, null], "600 K": [-77, -108, -47, null], "900 K": [8, -65, -93, null]}}, "conductivity_over_relaxation_time_1e18_per_ohm_m_s": {"300 K": [0.27, 2.0, 10, null], "600 K": [0.53, 1.8, 9.5, null], "900 K": [1.6, 2.2, 8.7, null]}, "conductivity_over_relaxation_time_by_axis_1e18_per_ohm_m_s": {"a": {"300 K": [0.31, 2.5, 13, null], "600 K": [0.62, 2.3, 13, null], "900 K": [2.0, 2.7, 11, null]}, "c": {"300 K": [0.18, 1.1, 3.7, null], "600 K": [0.34, 0.98, 3.5, null], "900 K": [0.93, 1.1, 3.3, null]}}, "undoped_seebeck_coefficient_microvolt_per_K": {"300 K": -242, "600 K": -108, "900 K": -61}, "undoped_seebeck_coefficient_with_scattering_by_density_of_states_microvolt_per_K": {"300 K": -365, "600 K": -172, "900 K": -112}, "undoped_seebeck_coefficient_by_axis_microvolt_per_K": {"a": {"300 K": -317, "600 K": -132, "900 K": -80}, "c": {"300 K": -59, "600 K": -22, "900 K": 20}}, "undoped_conductivity_over_relaxation_time_1e18_per_ohm_m_s": {"300 K": 0.016, "600 K": 0.44, "900 K": 1.6}, "undoped_conductivity_over_relaxation_time_by_axis_1e18_per_ohm_m_s": {"a": {"300 K": 0.017, "600 K": 0.51, "900 K": 1.9}, "c": {"300 K": 0.014, "600 K": 0.3, "900 K": 0.92}}, "undoped_carriers_of_each_sign_per_cm3": {"300 K": 4.7e+16, "600 K": 1.7e+18, "900 K": 8.3e+18}, "fermi_level_above_the_conduction_band_bottom_eV": {"300 K": [0.02, 0.15, 0.43, null], "600 K": [0.01, 0.12, 0.4, null], "900 K": [0.06, 0.11, 0.36, null]}, "conductivity_mass_in_electron_masses": {"300 K": [0.11, 0.14, 0.28, null], "600 K": [0.13, 0.16, 0.3, null], "900 K": [0.18, 0.19, 0.33, null]}, "seebeck_mass_in_electron_masses": {"300 K": [0.092, 0.11, 0.18, null], "600 K": [0.11, 0.12, 0.23, null], "900 K": [0.15, 0.15, 0.27, null]}, "highest_power_factor_over_relaxation_time_1e10_W_per_m_K2_s": {"300 K": 1.1, "600 K": 6.0, "900 K": 15}, "doping_at_that_power_factor_per_cm3": {"300 K": 3e+18, "600 K": 2e+20, "900 K": 3e+20}, "seebeck_coefficient_at_that_power_factor_microvolt_per_K": {"300 K": -130, "600 K": -66, "900 K": -99}, "with_a_coefficient_of_at_least_100_microvolt_per_K": {"highest_power_factor_over_relaxation_time_1e10_W_per_m_K2_s": {"600 K": 3.4, "900 K": 12}, "doping_at_that_power_factor_per_cm3": {"600 K": 2e+19, "900 K": 2e+20}, "seebeck_coefficient_at_that_power_factor_microvolt_per_K": {"600 K": -101, "900 K": -100}}, "gap_of_these_bands_eV": 0.21}, "structure": {"cell": {"a": 3.937, "c": 37.108}, "sites": [["Te", "3a", 0, 0, 0], ["Te", "3b", 0, 0, 0.5], ["Se", "6c", 0, 0, 0.1217], ["Se", "6c", 0, 0, 0.2884]], "relaxed_in": "r²SCAN+rVV10", "starting_structure": "a calculated one from the Alexandria database"}, "ground_state": {"method": "r²SCAN+rVV10", "program": "dft", "energy_above_hull_meV_per_atom": 14, "magnetic_order": "none"}, "notes_on_the_results": {"notes": ["The bands are r²SCAN's, corrected by a fit to HSE06's own levels at 58 k-points. Near the edges the fit misses a point that is left out of it by about 10 meV, on average.", "The bands have a gap of 0.21 eV, against a gap of 0.07 eV in r²SCAN with spin–orbit coupling. HSE06 was made self-consistent on a thin k-mesh, which can widen a narrow gap by about 0.05 eV.", "Within 0.3 eV of their bottom, the conduction bands have minima at Γ (one valley).", "The undoped crystal's own electrons and holes change the coefficient by 10 μV/K or more up to 10¹⁸ per cm³ at 600 K and up to 10¹⁹ at 900 K, and the second set's often at heavier doping and lower temperature too. Those values hang on the gap, and on giving electrons and holes the same relaxation time.", "A null Seebeck coefficient at one doping is where the Fermi level would lie over 0.5 eV beyond the gap, which wasn't calculated.", "The highest power factor is sought among the dopings of 10¹⁷ to 10²¹ per cm³ that give the coefficient the carriers' own sign, and leave the Fermi level within 0.5 eV of the gap. At 600 and 900 K it is still rising at one of those limits. At 600 and 900 K its coefficient is under 100 μV/K in size, so the carriers' own conduction of heat would leave a poor thermoelectric.", "The remaining notes are on the crystal's structure and ground state.", "The crystal's relaxation began in space group C2/m with 6 atoms in the primitive cell, and ended within 0.03 Å of the higher symmetry of space group R-3m.", "The crystal lies 14 meV per atom above another structure of this formula, one from the Materials Project in space group C2, whose strongest bonds, judged by their lengths, form chains.", "In r²SCAN+rVV10, a gap as narrow as this crystal's is often half the real one, or less."]}, "run_times": {"this_property": ["r²SCAN single point, 2 runs (6 atoms): 6 s (72 k-points) and 10 s (240 k-points) on 4 vCPUs (AMD EPYC).", "r²SCAN single point with band energies (6 atoms, 128 k-points, bands at 219 k-points): 10 s on 16 vCPUs (AMD EPYC).", "r²SCAN single point with band energies, 2 runs (6 atoms, 128 k-points): 5 s (bands at 15 k-points) and 6 s (bands at 21 k-points) on 4 vCPUs (AMD EPYC).", "r²SCAN+SOC single point with band energies, 7 runs (6 atoms, 120 k-points): from 10 s (bands at 10 k-points) to 36 s (bands at 134 k-points) on 16 vCPUs (Intel Xeon), summing to 2.9 min.", "Gaussian-process model of a hybrid's correction to the bands, 4 runs: 1 to 2 s each on 4 vCPUs (AMD EPYC), summing to 6 s.", "HSE06+SOC single point with band energies, 3 runs (6 atoms, 30 k-points, light settings): from 91 s to 2.9 min (both of those: bands at 14 k-points) on 16 vCPUs (Intel Xeon), summing to 6.0 min.", "BoltzTraP2, band interpolation and Boltzmann transport (6 atoms, 6 bands, 559 irreducible k-points): 7 s on 4 vCPUs (AMD EPYC).", "BoltzTraP2, band interpolation and search for valleys (6 atoms, 6 bands, 559 irreducible k-points): 6 s on 4 vCPUs (AMD EPYC).", "Together these used 2.5 vCPU-hours."]}}